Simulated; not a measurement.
{"step": "AlH3(N(CH3)3)* → AlH3* + N(CH3)3*", "face": "Al₃Ta(110)", "about": "Part of a network of reactions for the thermal atomic layer deposition of Al3Ta on itself. The slab was cut from the crystal at rev-vdW-DF2's lattice (a = 3.846, c = 8.550 Å), and is 8.1 Å thick, with its lowest 57% of atoms held and Al outermost. In rev-vdW-DF2 it had the lowest surface energy of 23 endings of 9 low-index faces that aren't polar, each in its smallest cell, at chemical potentials midway between those of the film's equilibria with its two neighbouring solids. In rev-vdW-DF2's tests of this slab with Cl, CO and an adatom, a finer k-mesh than the energies' moved an energy of adsorption by up to 0.01 eV (0.7%), a wider cell (where the site was the same) by 0.01 eV (0.6%), and more held layers by 0.04 eV (2.3%), where the percentages are of those energies' mean size.", "method": "Plane-wave PAW DFT in our DFT code. rev-vdW-DF2 made the structures and vibrations, from starts that learned potentials proposed, and r²SCAN+rVV10, optB88-vdW and RPBE are single points on those structures. optB88-vdW is close kin to rev-vdW-DF2, so their agreement shows little, and RPBE has no dispersion, so it binds large fragments too weakly. A star marks what is adsorbed. Each fragment is alone in its cell on a clean face, where a film that grows is crowded and rough. Energies are electronic, with no zero-point energy unless they say so. The slab is Al66Ta18, with its lowest 48 atoms held, in a cell of 1.40 nm² by 27.5 Å, with a dipole correction. Its k-mesh is 2×2 shifted for structures and 3×3 for energies, which are extrapolated from a Gaussian smearing of 0.2 eV. Each energy had a search for lower electronic states. rev-vdW-DF2's also tested for a magnet, and the other methods have spin only where it found one. Wavenumbers are with the slab held still, so by the reduced mass the stretch of a bond to one of its atoms is too low, by up to about half where that atom is much the lighter. Reactants and products are each at their lowest found, and apart, from runs that aren't among those timed here. For a metal complex that any cycle doses, a whole silane, H2, O2, O3 and N2O, that is only among the forms in which it lands from the gas. Free molecules and solids were relaxed in rev-vdW-DF2 too, in cells and meshes of their own, and each method has one cutoff for them and the slab. Atoms count as bonded within 1.22 times the sum of their covalent radii plus 0.1 Å, and hollows of different stacking aren't told apart.", "search": "The learned potential PET-MAD began 18 scans and 40 guesses with the bonds half made, and refined the lowest, which it also tried at 24 other places. Another learned potential climbed from 32 copies of the lowest tops. DFT tried 2 of the lowest paths, and a lower one may exist. Moves between sites and conformers are taken to be faster than the step. One calculator jumped between all these structures, which is the likely cause of any warning on its trajectory's energy.", "known_errors": ["Against 15 barriers of small molecules on Ru, Rh, Ir and NiAl, derived from measurements (three are those of functionals that match molecular beams, one of them RPBE), the mean absolute error was 0.41 eV (46% of the mean size) in rev-vdW-DF2, 0.50 (55%) in r²SCAN+rVV10, 0.35 (39%) in optB88-vdW and 0.16 (18%) in RPBE. On average rev-vdW-DF2 put the 7 from the gas 0.56 eV (77%) too low, the 5 splittings on the surface 0.29 eV (31%) too low and the 3 recombinations 0.28 eV (22%) too high. In rev-vdW-DF2, 29 differences between them of over 0.2 eV (0.87 on average) were 58% off, and 86% had the right sign. So rev-vdW-DF2 missed our pass mark (0.2 eV and 25%, with differences under 50% off and 85% right in sign). RPBE met it. Trends between faces are barely tested. No measured case had a halogen, a precursor or a large ligand, or was on Mo or a silicide.", "In all 26 whole reactions that were checked against tabulated enthalpies (of metal halides, carbonyls and RuO₄), all four methods put the way from the gaseous precursor to the film too far uphill, by a mean 1.6 to 1.9 eV a molecule (47% to 57% of the mean size). Their spread doesn't show this error, and how it's shared among the steps is unknown.", "A random 162 steps were searched again on PET-MAD alone, about three times as hard and from another seed. In rev-vdW-DF2 its top was over 0.1 eV lower (about 14% of a typical barrier) in 24, and that much higher in 11. Only 10 of the lower ones were converged saddles that lead to the products, and those were at most 0.5 eV lower.", "As a test of the program alone, VASP made r²SCAN+rVV10 single points on the same structures for 1099 steps of smaller fragments without spin. Its barriers differed from our DFT code's by a mean 0.004 eV (0.6% of their mean size), and by at most 0.03."], "outcome": "The top is a saddle that was converged on DFT's forces, with a negative curvature along its mode. DFT relaxations from its two sides gave the structures before and after it. Those could stop at 0.05 eV/Å, so either may be a shelf and no true minimum.", "top_above_the_reactants_eV": {"rev-vdW-DF2": 0.57, "r²SCAN+rVV10": 0.7, "optB88-vdW": 0.55, "RPBE": 0.46, "range": "0.24 eV, 42% of their mean size (0.15 eV without RPBE)"}, "top_above_the_free_molecule_eV": {"rev-vdW-DF2": -1.03, "r²SCAN+rVV10": -1.13, "optB88-vdW": -0.98, "RPBE": -0.3, "range": "0.83 eV, 97% of their mean size (0.15 eV without RPBE)", "signs": "agree"}, "reaction_energy_eV": {"rev-vdW-DF2": -0.23, "r²SCAN+rVV10": -0.2, "optB88-vdW": -0.26, "RPBE": -0.22, "range": "0.06 eV, 26% of their mean size (0.06 eV without RPBE)", "signs": "agree"}, "rates": {"about": "By transition-state theory, at kT/h over the highest in free energy of the top and the two sides, with no tunnelling, diffusion or count of equivalent paths. Where two fragments meet, a constant is per site, and is to be multiplied by both coverages. The adsorbate's atoms vibrate harmonically on a rigid slab, with imaginary modes and those under 50 cm⁻¹ raised to that, which understates the entropy of what is loosely bound.", "°C": [200, 300, 400], "forward": {"rev-vdW-DF2_zero_point_change_to_the_top_eV": -0.05, "rev-vdW-DF2_prefactor_over_the_top_at_300_°C_per_s": "9.3e+12", "log10_rate_constant_per_s": {"rev-vdW-DF2": [7.3, 8.3, 9.1], "r²SCAN+rVV10": [6.0, 7.3, 8.1], "optB88-vdW": [7.6, 8.6, 9.3], "RPBE": [8.5, 9.3, 9.9], "range": [2.5, 2.0, 1.8], "range_without_RPBE": [1.6, 1.3, 1.2]}}, "backward": {"rev-vdW-DF2_zero_point_change_to_the_top_eV": -0.05, "rev-vdW-DF2_prefactor_over_the_top_at_300_°C_per_s": "5.3e+12", "log10_rate_constant_per_s": {"rev-vdW-DF2": [4.6, 6.1, 7.1], "r²SCAN+rVV10": [3.7, 5.3, 6.4], "optB88-vdW": [4.6, 6.0, 7.1], "RPBE": [6.0, 7.2, 8.0], "range": [2.3, 1.9, 1.6], "range_without_RPBE": [0.9, 0.8, 0.7]}}, "from_the_gas": {"about": "Of an ideal gas that is trapped at every collision, and then either leaves or takes this step, on 15 sites a nm².", "collisions_per_site_and_s_at_10_Pa": [8600.0, 7800.0, 7200.0], "log10_chance_per_collision": {"rev-vdW-DF2": [0.0, 0.0, 0.0], "r²SCAN+rVV10": [0.0, 0.0, 0.0], "optB88-vdW": [0.0, 0.0, 0.0], "RPBE": [-1.7, -2.2, -2.5], "range": [1.7, 2.2, 2.5], "range_without_RPBE": [0.0, 0.0, 0.0]}}}, "in_rev-vdW-DF2": {"apart": {"AlH3(N(CH3)3)*": "Al to 4 Al and 1 Ta; H to 1 Al (×3)", "AlH3*": "Al to 2 Al and 1 Ta; H to 1 Al (×2)", "N(CH3)3*": "N to 1 Al"}, "along_the_path": {"before": {"eV_against_the_top_on_the_structures_mesh": -0.57, "parting_Al1–N6_Å": 2.11, "bonded": "Al to 4 Al and 1 Ta; H to 1 Al (×3)"}, "top": {"eV_against_the_top_on_the_structures_mesh": 0.0, "parting_Al1–N6_Å": 2.75, "bonded": "Al to 4 Al and 1 Ta; H to 1 Al (×2)"}, "after": {"eV_against_the_top_on_the_structures_mesh": -0.36, "parting_Al1–N6_Å": 3.75, "bonded": "Al to 3 Al and 1 Ta; N to 1 Al; H to 1 Al (×2)"}}, "at_the_top": {"bonds_to_the_slab_Å": {"Al1–Al(s)": [2.76, 2.76, 3.04, 3.06], "Al1–Ta(s)": [2.8], "H15–Al(s)": [1.75], "H16–Al(s)": [1.82]}, "own_bonds_Å": {"C2–N6": 1.47, "N6–C7": 1.47, "N6–C11": 1.47, "Al1–H15": 1.84, "Al1–H16": 1.78, "Al1–H17": 1.61}, "bader_charge_e": -0.71, "bader_charges_e": {"Al1": 1.68, "C2": 0.31, "N6": -0.99, "C7": 0.31, "C11": 0.31}, "work_function_eV": {"clean": 4.01, "with_it": 3.68}, "d_band_centre_of_the_bonded_atoms_when_clean_eV": 0.47, "largest_move_of_a_slab_atom_Å": 0.15, "wavenumbers_cm-1": "51i 52 70 81 129 144 179 210 245 258 284 302 409 412 417 423 526 638 699 811 988 1009 1013 1031 1067 1077 1081 1178 1190 1240 1250 1283 1384 1385 1421 1423 1428 1432 1449 1454 1456 1731 2854 2863 2870 2957 2962 2980 3000 3015 3025", "structure_Å": "Al1 0.00 0.00 1.49; C2 0.64 -3.27 3.15; H3 -0.41 -3.42 2.87; H4 1.28 -3.68 2.36; H5 0.83 -3.84 4.09; N6 0.91 -1.84 3.33; C7 0.09 -1.32 4.43; H8 0.34 -1.82 5.39; H9 0.27 -0.24 4.54; H10 -0.97 -1.48 4.21; C11 2.33 -1.61 3.61; H12 2.63 -2.07 4.57; H13 2.52 -0.52 3.65; H14 2.94 -2.04 2.80; H15 -1.22 1.36 1.73; H16 -1.21 -1.28 1.76; H17 1.04 0.75 2.47; Ta(s) 0.22 0.00 -1.30; Al(s) 1.57 -2.11 -0.07; Al(s) -1.20 2.09 0.14; Al(s) -1.20 -2.07 0.12; Al(s) 1.57 2.12 -0.02"}}, "run_times": ["a search for a fragment's poses with the learned potential PET-MAD (101 atoms): 1,610 s on 16 vCPUs (AMD EPYC).", "a search for a step's saddles with the learned potential PET-MAD (101 atoms): 1,665 s on 16 vCPUs (AMD EPYC).", "rev-vdW-DF2 search for a saddle and its ends in our DFT code, with the learned potential PET-MAD choosing the steps, 2 runs (101 atoms): 948 to 949 s each on 16 vCPUs (AMD EPYC, Intel Xeon).", "rev-vdW-DF2 relaxation of a slab in our DFT code (84 atoms): 35 s on 16 vCPUs (AMD EPYC).", "rev-vdW-DF2 single point on a slab in our DFT code, with a search for lower electronic states, 3 runs (84 to 101 atoms): 17 to 765 s each on 16 vCPUs (AMD EPYC, Intel Xeon).", "r²SCAN+rVV10 single point on a slab in our DFT code, with a search for lower electronic states, 2 runs (84 to 101 atoms): 101 to 615 s each on 16 vCPUs (AMD EPYC, Intel Xeon).", "optB88-vdW single point on a slab in our DFT code, with a search for lower electronic states, 2 runs (84 to 101 atoms): 38 to 195 s each on 16 vCPUs (AMD EPYC, Intel Xeon).", "RPBE single point on a slab in our DFT code, with a search for lower electronic states, 2 runs (84 to 101 atoms): 43 to 55 s each on 16 vCPUs (AMD EPYC).", "searches for saddles and their ends with a learned potential, and not DFT (101 atoms): 10 s on one shared H100.", "rev-vdW-DF2 force constants of an adsorbate by finite differences in our DFT code, 3 runs (101 atoms): 431 to 1,344 s each on 16 vCPUs (AMD EPYC, Intel Xeon)."]}